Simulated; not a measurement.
{"material": "amorphous Si₅₉B₄₁ oxide", "family": "silicate glasses and oxynitrides", "design": {"base": "Si", "second": "B", "second_percent": 41, "third": null, "third_percent": 0, "fourth": null, "fourth_percent": 0, "nitrogen": 0}, "nominal_atomic_percent": {"B": 14.67, "O": 64.22, "Si": 21.11}, "method": "One cell of this glass, which learned potentials quenched from the melt and DFT then relaxed. One cell's values scatter about the glass's. Springs kept the hot anions from pairing. So fast a quench leaves more disorder than a real glass has, and the composition may really crystallise or unmix. VASP then calculated the cells in r²SCAN+rVV10 at one k-point, without spin. A cell counts as relaxed if no force is over 0.15 eV/Å. A learned potential proposes how the ions follow a strain or a field, and directions in which it slides are pinned. That can leave one cell's modulus a fifth too high. The moduli are Voigt's averages, an upper bound. Neighbours are counted within 1.32 times the cation's usual distance to its three nearest anions, and their means are over the cations. The mean bond length averages each kind of bond's median. The formation energy is from the elements' crystals and molecules, whose runs had their own cutoff and k-meshes, with no correction. The electrons' responses are plain r²SCAN's. The spectrum is of independent electrons on a finer mesh, with the empty bands raised by HSE06's shift. Tauc's line is fitted where α is 30,000 to 200,000 per cm, and no gap is given where it ends well below the cells' lowest transitions. The index is at 633 nm, from ε∞ in a finite field, with that spectrum's dispersion.", "check_against_measurements": {"summary": "Against measurements on dense films and bulk glasses of oxides and oxynitrides, this method's mean error, and its root-mean-square error in a change, were: density 1% low and 5% (45 cases); Young's modulus 18% low and 21% (29 cases); index 1% high and 3% (34 cases); dielectric constant κ 3% low and 37% (76 cases); Tauc gap 13% low and 23% (31 cases, and 1 with no value). Over amorphous materials of all sorts, they were 1% high and 2% for 50 bond lengths, and 1% high and 13% for 53 coordination numbers. No formation energy or thermal conductivity was compared.", "properties": {"density": {"bar": "met", "least_change_taken_as_resolved": "12%"}, "Young's modulus": {"bar": "missed, with an error in a change of 21% (23% among films), against a bar of 11% and 64% for predicting no change", "least_change_taken_as_resolved": "26%"}, "refractive index": {"bar": "missed, with an error in a change of 4.1% among films, against a bar of 3.5% and 19% for predicting no change", "least_change_taken_as_resolved": "7%"}, "dielectric constant κ": {"bar": "missed, with an error in a change of 37% (45% among films), against a bar of 15% and 90% for predicting no change", "least_change_taken_as_resolved": "45%"}, "Tauc gap": {"bar": "missed, with an error in a change of 23%, against a bar of 9% and 39% for predicting no change", "least_change_taken_as_resolved": "26%"}, "mean bond length": {"bar": "missed, with an error in a change of 2.7% among films, against a bar of 2% and 22% for predicting no change", "least_change_taken_as_resolved": "4%"}, "mean coordination number": {"bar": "missed, with an error in a change of 13% (15% among films), against a bar of 10% and 69% for predicting no change", "least_change_taken_as_resolved": "17%"}}}, "atoms_in_the_cell": {"B": 14, "O": 63, "Si": 21}, "density_g_per_cm3": 2.172, "youngs_modulus_gpa": 44.864, "mean_coordination": 3.6, "mean_bond_length_angstrom": 1.535, "formation_energy_ev_per_atom": -2.823, "static_dielectric_constant": 3.8, "refractive_index": 1.477, "tauc_gap_ev": 8.42, "bulk_modulus_gpa": 27.091, "shear_modulus_gpa": 18.327, "electronic_dielectric_constant": 2.159, "hse06_gap_between_levels_at_gamma_ev": 7.381, "failures": [], "structure_from_the_learned_potential": {"cubic_cell_side_angstrom": 11.0, "positions_angstrom": {"B": [[2.804, 3.105, 9.979], [6.137, 10.625, 7.066], [8.346, 10.297, 1.088], [0.258, 8.754, 0.413], [5.694, 3.757, 6.054], [4.838, 1.722, 3.26], [9.053, 8.724, 10.519], [2.209, 5.261, 8.835], [4.83, 9.272, 10.09], [9.742, 4.717, 5.024], [10.427, 10.61, 7.102], [8.218, 1.411, 10.827], [1.13, 6.864, 10.288], [6.262, 7.173, 2.888]], "O": [[9.459, 3.391, 4.858], [5.693, 6.031, 3.419], [0.494, 0.314, 6.615], [10.158, 8.415, 4.167], [2.903, 0.278, 0.688], [6.944, 3.766, 5.501], [10.373, 9.059, 10.43], [5.229, 1.504, 0.093], [8.139, 7.771, 5.859], [1.706, 0.155, 3.031], [8.476, 8.045, 9.503], [8.455, 10.215, 4.89], [4.127, 8.531, 10.983], [7.758, 1.543, 4.281], [4.378, 10.492, 9.653], [6.698, 6.929, 7.938], [5.566, 8.059, 2.138], [10.975, 4.113, 0.317], [9.6, 0.138, 8.056], [0.711, 2.386, 2.072], [2.866, 1.428, 6.472], [8.34, 8.996, 0.681], [10.141, 0.694, 3.396], [8.259, 1.881, 9.545], [2.234, 6.219, 9.808], [5.12, 0.155, 6.331], [1.506, 5.462, 7.681], [1.26, 7.222, 3.256], [8.462, 2.131, 6.872], [5.243, 2.737, 6.861], [7.651, 2.108, 0.856], [5.43, 7.286, 5.618], [4.379, 0.522, 2.801], [7.969, 10.669, 2.34], [1.328, 7.969, 0.065], [6.642, 6.461, 10.617], [7.896, 5.216, 1.765], [8.716, 0.175, 0.092], [10.858, 6.381, 10.108], [3.25, 9.216, 2.347], [2.816, 4.057, 9.013], [5.539, 2.59, 2.465], [6.0, 8.826, 9.598], [4.855, 4.779, 5.781], [2.467, 3.349, 0.29], [1.046, 2.027, 4.659], [0.087, 9.113, 1.728], [6.389, 9.315, 6.925], [4.568, 2.083, 4.538], [10.526, 5.131, 6.06], [0.809, 2.943, 7.032], [8.617, 4.841, 10.335], [3.256, 6.051, 4.289], [10.182, 9.348, 6.627], [1.691, 4.781, 2.374], [7.591, 7.403, 3.084], [9.205, 5.603, 4.158], [3.159, 1.849, 9.578], [6.108, 4.046, 0.28], [9.956, 6.835, 2.056], [6.894, 0.362, 7.928], [3.353, 6.667, 1.717], [10.402, 4.257, 8.648]], "Si": [[3.048, 10.801, 2.23], [4.411, 1.576, 6.081], [6.097, 2.563, 0.942], [4.066, 8.095, 1.522], [1.216, 3.686, 1.27], [7.318, 5.127, 0.248], [0.299, 4.434, 7.308], [8.308, 1.108, 8.111], [6.661, 7.795, 6.55], [3.905, 0.771, 10.518], [8.605, 0.286, 3.689], [1.296, 1.662, 6.21], [8.649, 6.215, 2.783], [4.805, 6.034, 4.777], [10.206, 4.89, 10.117], [6.938, 7.526, 9.431], [2.396, 6.144, 2.914], [9.232, 8.883, 5.399], [10.894, 7.925, 2.833], [8.124, 2.665, 5.393], [0.621, 1.323, 3.279]]}}, "structure_relaxed_by_dft": {"cubic_cell_side_angstrom": 11.018, "positions_angstrom": {"B": [[2.809, 3.109, 9.993], [6.142, 10.631, 7.087], [8.364, 10.312, 1.101], [0.257, 8.779, 0.419], [5.696, 3.763, 6.071], [4.849, 1.726, 3.276], [9.067, 8.743, 10.534], [2.215, 5.278, 8.844], [4.848, 9.288, 10.095], [9.748, 4.726, 5.038], [10.444, 10.629, 7.124], [8.233, 1.414, 10.852], [1.136, 6.887, 10.309], [6.278, 7.178, 2.887]], "O": [[9.465, 3.396, 4.884], [5.712, 6.03, 3.419], [0.486, 0.332, 6.643], [10.184, 8.421, 4.178], [2.924, 0.277, 0.683], [6.956, 3.765, 5.535], [10.39, 9.08, 10.448], [5.249, 1.506, 0.103], [8.16, 7.782, 5.86], [1.698, 0.16, 3.013], [8.489, 8.062, 9.515], [8.488, 10.232, 4.903], [4.153, 8.555, 11.001], [7.764, 1.542, 4.294], [4.405, 10.517, 9.665], [6.721, 6.937, 7.936], [5.571, 8.064, 2.146], [10.981, 4.116, 0.321], [9.608, 0.125, 8.081], [0.694, 2.399, 2.086], [2.863, 1.443, 6.48], [8.349, 9.014, 0.678], [10.149, 0.695, 3.399], [8.262, 1.876, 9.564], [2.235, 6.248, 9.808], [5.121, 0.165, 6.37], [1.514, 5.47, 7.683], [1.259, 7.226, 3.245], [8.467, 2.102, 6.882], [5.239, 2.75, 6.888], [7.667, 2.114, 0.869], [5.452, 7.282, 5.618], [4.367, 0.536, 2.814], [7.981, 10.68, 2.354], [1.332, 7.995, 0.072], [6.657, 6.472, 10.62], [7.905, 5.234, 1.757], [8.737, 0.18, 0.107], [10.88, 6.392, 10.156], [3.263, 9.236, 2.348], [2.818, 4.071, 9.037], [5.553, 2.593, 2.474], [6.008, 8.829, 9.586], [4.858, 4.777, 5.765], [2.449, 3.332, 0.287], [1.037, 2.018, 4.667], [0.078, 9.133, 1.738], [6.39, 9.323, 6.91], [4.599, 2.079, 4.563], [10.524, 5.148, 6.081], [0.797, 2.96, 7.032], [8.629, 4.848, 10.349], [3.27, 6.065, 4.271], [10.205, 9.366, 6.633], [1.703, 4.786, 2.363], [7.607, 7.409, 3.089], [9.224, 5.599, 4.149], [3.188, 1.857, 9.591], [6.122, 4.05, 0.279], [9.971, 6.85, 2.055], [6.908, 0.332, 7.962], [3.354, 6.686, 1.701], [10.432, 4.279, 8.67]], "Si": [[3.05, 10.822, 2.229], [4.413, 1.584, 6.107], [6.111, 2.571, 0.951], [4.075, 8.113, 1.519], [1.207, 3.688, 1.269], [7.327, 5.139, 0.241], [0.295, 4.452, 7.319], [8.315, 1.093, 8.133], [6.679, 7.804, 6.548], [3.928, 0.776, 10.531], [8.614, 0.287, 3.701], [1.289, 1.671, 6.223], [8.667, 6.222, 2.781], [4.816, 6.039, 4.771], [10.22, 4.904, 10.14], [6.952, 7.535, 9.432], [2.402, 6.154, 2.899], [9.257, 8.894, 5.409], [10.909, 7.938, 2.836], [8.131, 2.662, 5.41], [0.612, 1.324, 3.282]]}}, "run_times": ["melt and quench on the learned potential PET-MAD-S 1.6 (with VASP's single points, to correct its pressure), 2 runs (98 atoms): 6,881 to 7,261 s each on 4 vCPUs (AMD EPYC).", "r²SCAN+rVV10 relaxation in VASP, 6 runs (98 to 103 atoms): 209 to 1,478 s each on 16 vCPUs (AMD EPYC, Intel Xeon).", "r²SCAN response to a field in VASP, 4 runs (98 to 103 atoms): 693 to 1,328 s each on 16 vCPUs (AMD EPYC, Intel Xeon).", "r²SCAN response to a field in VASP (again, by damped steps, as the Born charges had missed their sum rule), 3 runs (98 to 103 atoms): 842 to 2,381 s each on 16 vCPUs (AMD EPYC, Intel Xeon).", "r²SCAN+rVV10 force constants in VASP, 4 runs (98 to 103 atoms): 321 to 613 s each on 16 vCPUs (AMD EPYC, Intel Xeon).", "r²SCAN+rVV10 elastic constants in VASP, 6 runs (98 to 103 atoms): 625 to 2,068 s each on 16 vCPUs (AMD EPYC, Intel Xeon).", "HSE06 levels in VASP, 4 runs (98 to 103 atoms): 84 to 139 s each on 16 vCPUs (AMD EPYC).", "r²SCAN optical spectrum in VASP, 4 runs (98 to 103 atoms): 345 to 473 s each on 16 vCPUs (AMD EPYC, Intel Xeon).", "melt and quench on the learned potential PET-MAD-S 1.6, 4 runs (98 to 103 atoms): 3,128 to 8,639 s each on 4 vCPUs (AMD EPYC, Intel Xeon)."]}